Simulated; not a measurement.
{"formula": "Ga2GeO5", "space_group": "Cmcm", "property": "point defect", "of": {"defect": "interstitial Ga"}, "method": {"name": "r²SCAN supercell at one k-point, searched from several starting structures in PBEsol, relaxed in VASP, given its energies by single points in our DFT code, corrected for its size, and set against HSE06's band edges", "program": "VASP 6.6.1 for the supercells' structures, with our DFT code for their energies, our DFT code for the band edges and the permittivity, and pydefect 0.10.1 for the correction", "known_error": "This sort of defect wasn't checked systematically, but donors' levels deeper than 0.1 eV were 0.4 eV from measured ones on average, and anion vacancies' 0.6 eV; formation energies were 0.5 eV off for Schottky and Frenkel pairs, nearly all in halides, and a like calculation of neutral oxygen vacancies was 0.8 eV off. All those tests but the oxygen vacancies' had VASP's energies for the supercells, and not our DFT code's. The cells weren't relaxed again in our DFT code, which would usually change the energies only slightly."}, "notes": ["Charges from +3 to +1 were calculated, in a supercell of 80 atoms whose images lie 9.6 Å apart. There, at one mean-value k-point, away from Γ, VASP relaxed 14 defect structures with PBEsol, and then, with r²SCAN, the best at each charge that the defect held. A relaxation stops, often at its first step in the second functional, once it is predicted to gain under 4 meV more in the first or 8 meV in the second, and that gain is counted. One that runs out of steps may have up to 50 meV left. The size correction (after Kumagai and Oba) uses a static permittivity of 10 to 36 by axis.", "Only its likeliest places were calculated, so a lower one may have been missed. Only the nearest neighbours are listed, so longer bonds may be left out. HSE06 often makes so wide a gap too narrow, by a few tenths of an eV or, in the widest, by over 2 eV, so levels may lie further from one edge or both than is given, and one just inside the true gap may be missed. The edges' error also passes into the formation energies of charged states, and of those with a shallow or localised carrier.", "The remaining notes are on the crystal's structure and ground state.", "The gap in r²SCAN is typically 20 to 30% too narrow, by our tests."], "caution": "Some of these results are doubtful; see the notes after them.", "values": {"host_band_gap_eV": 4.55, "stable_charges": null, "transition_levels": [{"charges": "+3/+1", "above_valence_band_eV": null, "below_conduction_band_eV": null}], "formation_energy_with_fermi_level_at_valence_band_top_eV": {"+3": -7.23, "+1": -0.41}, "formation_energy_with_fermi_level_in_mid_gap_eV": -0.41, "growth_for_these_energies": {"favours_the_defect": "most", "chemical_potentials_from_elements_at_0_K_eV": {"Ga": -1.13}, "in_equilibrium_with": ["the phases into which the crystal would decompose, in its place", "elemental Ge", "solid Ga₂O₃ from the Materials Project", "solid GeO₂ from the Materials Project"]}, "opposite_growth": {"chemical_potentials_from_elements_at_0_K_eV": {"Ga": -3.57}, "in_equilibrium_with": ["the phases into which the crystal would decompose, in its place", "O₂ gas at 1000 K and 1 bar", "solid Ga₂O₃ from the Materials Project"], "adds_to_formation_energy_eV": 2.44}}, "structure": {"cell": {"a": 3.65, "b": 9.767, "c": 9.594}, "sites": [["Ga", "8f", 0, 0.133, 0.0678], ["Ge", "4c", 0, 0.8149, 0.25], ["O", "4c", 0, 0.2566, 0.25], ["O", "8f", 0, 0.0549, 0.6157], ["O", "8f", 0, 0.3112, 0.589]], "relaxed_in": "r²SCAN", "starting_structure": "a calculated one from the Alexandria database"}, "ground_state": {"method": "r²SCAN", "program": "our DFT code", "energy_above_hull_meV_per_atom": 56, "magnetic_order": "none"}, "notes_on_the_results": {"notes": ["Aligned by the mean electrostatic potential, HSE06's valence-band top lies 0.78 eV below r²SCAN's, and its conduction-band bottom 0.33 eV above r²SCAN's, whose gap is 3.44 eV with the supercell's settings. Unless it is said below, a deep level stays put while those edges move, so its depth changes by that edge's shift.", "The formation energies and levels are from single points in our DFT code with r²SCAN, at the same k-point, on the structures that VASP relaxed: the perfect cell's and the defect's at charges of +3, +2 and +1, and also as the trapped electron distorts it. The elements' energies are our DFT code's too, as the chemical potentials are. The structures, the spins, the orbitals that decide which states count and the band masses are VASP's. So are r²SCAN's own gap and band edges above.", "At a charge of +3, it has 6 O at 2.05 Å. At a charge of +1, it has 6 O at 1.84 to 2.06 Å, and one Ge atom has moved 2.4 Å away from it.", "These energies put the crystal 56 meV per atom above its competing phases of other formulas, so it is taken as level with them, which narrows the chemical potentials' range or fixes them. From its element at 0 K, whatever else that would form, it costs 1.13 eV less.", "No run was made at a negative charge, since the search stops where PBEsol shows no level of the defect's own for more electrons, so such a state isn't ruled out. At charges of +3 and +1, four of the structures began with this Ga exchanged with a nearby Ge. Low-lying results were relaxed at neighbouring charges too. The promising ones were relaxed with r²SCAN too, and were to count only where they lay over 0.05 eV below the best other structure. In VASP's runs with r²SCAN, those led to a lower structure than the rest of the search did, by 1.27 eV at +1. At +1 this Ga has taken the place of one Ge, and lies 0.23 Å from that site. So the defect is there really Ga on Ge's site, with an interstitial Ge 2.61 Å away. At +1 that Ge has 5 O at 2.03 to 2.47 Å. No barrier between the forms was calculated, so a higher one may persist, with other levels. With a shallow or a trapped carrier, the defect keeps the form that it has at the charge which binds that carrier. Not every stable charge has that form, and a level between two forms holds only in equilibrium, since the atoms have to change places. Once this Ga has the site of one Ge, and that atom lies about 3.2 Å away or more, the two are taken as separate defects, and aren't counted here. Those may together cost less.", "These further numbers aren't settled. The distortion that traps the electron costs 1.57 eV, so that its light would peak at 2.47 eV.", "No charge more negative than +1 was calculated. The defect may rearrange again to take more carriers, so which of those are stable isn't known.", "These numbers aren't settled, and are only for information. With the Fermi level at the valence-band top, the formation energy came out at 4.12 eV at a charge of 0.", "With the Fermi level at the valence-band top, the formation energy is −3.18 eV at a charge of +2. By these runs that charge is never stable.", "O₂ is taken as no richer than at 1000 K and 1 bar, and all else is at 0 K. With the Fermi level less than 2.41 eV above the valence-band top its energy is below zero, so it would form until it had pushed the Fermi level back. No growth is in equilibrium with so unstable a crystal. Its own atoms' chemical potentials are on average 0.06 eV higher than those that are used, and one element's may be many times that, which would shift the formation energies, but not the levels.", "At some charges this defect may be lower with a carrier that traps itself beside it, since such a trap wasn't sought at every charge. So the values that this is likeliest to change aren't given, and the others are for the structures that were found."]}, "run_times": {"this_property": ["Our DFT code, r²SCAN single point (16 atoms, 81 k-points): 7 s on 4 vCPUs (AMD EPYC).", "Our DFT code, HSE06 single point with band energies (16 atoms, 30 k-points, bands at 3 k-points): 43 s on 16 vCPUs (AMD EPYC).", "Our DFT code, r²SCAN single point with band energies (16 atoms, 108 k-points, bands at 4 k-points): 9 s on 4 vCPUs (AMD EPYC).", "Our DFT code, r²SCAN DFPT Γ-point phonons, permittivity and Born charges with their ground state (16 atoms, 81 k-points, further k-points of its own for the field's response): 37 s on 16 vCPUs (AMD EPYC).", "pydefect, finite-size charge corrections, 25 runs: 3 to 8 s each on 4 vCPUs (AMD EPYC), summing to 98 s.", "Our DFT code, r²SCAN single point, 5 runs (1 k-point): from 18 s (80 atoms) to 80 s (81 atoms, spin-polarised, charged cell) on 4 vCPUs (Intel Xeon), summing to 3.6 min.", "Our DFT code, r²SCAN single point with band energies (16 atoms, 108 k-points, bands at 15 k-points): 30 s on 4 vCPUs (Intel Xeon).", "Its runs, timed or not, include those on the perfect crystal, and any on an element, but not those behind its hull of competing phases."]}}